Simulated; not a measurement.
{"formula": "TiP2O7", "space_group": "Pa-3", "property": "spin–orbit splittings at the band edges", "method": {"name": "r²SCAN with spin–orbit coupling", "program": "dft", "known_error": "In our tests on 11 semiconductors with no atom heavier than tellurium, r²SCAN's split-off energies were typically 5% under the measured ones (in Carrier and Wei, arXiv:cond-mat/0403409), while its gaps are usually too narrow, and its spin splittings have had only one test against measurement (Sakano et al., arXiv:1205.3005)."}, "notes": ["The bands, and so the gap, were made self-consistent with spin–orbit coupling, with no atom moved.", "The crystal has an inversion, which with time reversal keeps every level twofold, so no band's spins are split.", "Coordinates of k are in the reciprocal axes of the conventional cell.", "The remaining notes are on the crystal's structure and ground state.", "A real form can lie above another if it is made at high pressure or temperature. DFT can also misrank two forms, as r²SCAN puts rutile above anatase, and hcp Co above bcc.", "In a wide-gap oxide of Ti, V, Nb, Ta, Mo or W, the gap in r²SCAN is typically 0 to 15% below the measured edge of absorption, by our tests."], "structure": {"cell": {"a": 8.142}, "sites": [["Ti", "4a", 0, 0, 0], ["P", "8c", 0.3883, 0.3883, 0.3883], ["O", "4b", 0.5, 0.5, 0.5], ["O", "24d", 0.0583, 0.7129, 0.4147]], "relaxed_in": "r²SCAN", "starting_structure": "a calculated one from the Materials Project"}, "values": {"r²SCAN_gap_without_the_coupling_eV": 3.29, "r²SCAN_gap_with_the_coupling_eV": 3.29, "valence_top_at": "near k = (0.33, 0, 0.25)", "conduction_bottom_at": "Γ", "valence_spin_splitting_meV": 0, "valence_spin_splitting_coefficient_α_eV_Å": 0, "conduction_spin_splitting_meV": 0, "conduction_spin_splitting_coefficient_α_eV_Å": 0}, "ground_state": {"method": "r²SCAN", "program": "dft", "energy_above_hull_meV_per_atom": 26, "magnetic_order": "none"}, "notes_on_the_results": {"notes": ["Without the coupling, the conduction edge at Γ is a threefold level. With it, the second pair of levels there lies 7.6 meV higher than the first, and the third 7.6 meV higher. The closest fit to one threefold level has a split-off energy of 7.6 meV. That doesn't count as a value, since without the coupling another level lies only 237 meV beyond it, and may be among those pairs.", "Without the coupling, the valence edge isn't a threefold level that lies clear of the other bands, so it gets no split-off energy.", "The remaining notes are on the crystal's structure and ground state.", "The crystal lies 26 meV per atom above another structure of this formula, one built by analogy with a form of TiAs₂O₇, in space group P2_1/c."]}, "run_times": {"this_property": ["r²SCAN+SOC single point with band energies (40 atoms, 3×3×3 k-mesh, with a search for the band edges over many further k-points): 22 s on 16 vCPUs (AMD EPYC)."]}}